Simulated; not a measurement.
{"formula": "LaRhAu2", "space_group": "C2/c", "property": "Mössbauer parameters", "of": {"nucleus": "197Au"}, "method": {"name": "r²SCAN", "program": "dft", "known_error": "Those of linear gold(I) were 11 to 38% too small, and those of square-planar gold(III) up to 1.9 mm/s off, most of all where the measured one is near zero."}, "notes": ["Spin–orbit coupling is left out, which can move the gradients at and beside Au. In our tests it moved some heavy elements' by next to nothing, and Bi's in Bi₂Se₃ by over half.", "The line was fitted to shifts from −1.47 to +2.45 mm/s, so one outside that range may be further off."], "structure": {"cell": {"a": 5.511, "b": 13.205, "c": 5.236, "beta": 117.39}, "sites": [["La", "4e", 0, 0.1426, 0.25], ["Rh", "4e", 0, 0.7573, 0.25], ["Au", "8f", 0.1588, 0.4171, 0.0823]], "relaxed_in": "r²SCAN", "starting_structure": "a calculated one from the Alexandria database"}, "values": {"sites": {"Au": {"isomer_shift_mm_per_s": null, "quadrupole_splitting_mm_per_s": -2.92, "Vzz_1e21_V_per_m2": -26.9, "asymmetry": 0.38, "Vzz_axis": "along its bonds to Au and Rh"}}}, "ground_state": {"method": "r²SCAN", "program": "dft", "energy_above_hull_meV_per_atom": 24, "magnetic_order": "none"}, "notes_on_the_results": {"notes": ["The parameters are for atoms at rest. Velocities are for the γ ray of 77.3 keV. The splitting has the sign of eQVzz, for the ground level's tabulated quadrupole moment Q of +547 mb (Stone, IAEA, INDC(NDS)-0833, 2021).", "At Au the isomer shift comes out as +4.01 mm/s.", "By Löwdin's projections in the DFT code, Au's d orbitals hold 9.66 electrons, and dxy + dx²−y² − (dxz + dyz)/2 − dz² is +0.05, with z along the axis of Vzz. These counts move charge from anions to cations, so they compare only between sites with like neighbours, and to about 0.03 electron. A positive imbalance makes Vzz more positive, but uneven p orbitals, which aren't counted, often outweigh it.", "The isomer shift is against a source in Pt, from the density at the nucleus by a straight line that is fitted to the measured shifts of 12 sites. It misses those by nearly a fifth of their range, so the shift isn't given as a value."]}, "run_times": {"this_property": ["r²SCAN single point with electric field gradients (8 atoms, 2,700 k-points): 62 s on 16 vCPUs (Intel Xeon).", "r²SCAN single point with electric field gradients on a coarser k-mesh as a check (8 atoms, 1,120 k-points): 51 s on 4 vCPUs (Intel Xeon).", "r²SCAN single point (8 atoms, 540 k-points): 17 s on 16 vCPUs (AMD EPYC).", "Together these used 24 vCPU-minutes."]}}